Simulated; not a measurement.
{"formula": "RuAsSe", "space_group": "P2_1", "property": "point defect", "of": {"defect": "S on Se's site", "site": ["Se", "2a", 0.1603, 0.3748, 0.5672]}, "method": {"name": "HSE06 supercell at one k-point, with the atoms held where r²SCAN left them after a search in PBEsol, and corrected for its size", "program": "VASP 6.6.1, with our DFT code for the band gap and the permittivities, and pydefect 0.10.1 for the correction"}, "notes": ["VASP then ran HSE06 on one of the defect's structures and on the perfect cell, with the atoms held. Those are the states that were stable in r²SCAN or might become so, and the hybrid hasn't tested any other charge. The valence-band top is the perfect cell's highest level, moved by r²SCAN's step from its k-point to the true top, and the gap of 1.7 eV is HSE06's by our DFT code.", "An electron that might trap itself beside it wasn't sought. Only the nearest neighbours are listed, so longer bonds may be left out."], "values": {"host_band_gap_eV": 1.69, "stable_charges": [0], "transition_levels": []}, "structure": {"cell": {"a": 6.12, "b": 6.09, "c": 6.201, "beta": 112.98}, "sites": [["Ru", "2a", 0.2243, 0, 0.4571], ["Ru", "2a", 0.2247, 0.4985, 0.9591], ["As", "2a", 0.1553, 0.1397, 0.0737], ["As", "2a", 0.3501, 0.6332, 0.3758], ["Se", "2a", 0.1603, 0.3748, 0.5672], ["Se", "2a", 0.3461, 0.8808, 0.8799]], "relaxed_in": "r²SCAN", "starting_structure": "a calculated one from the Open Quantum Materials Database"}, "ground_state": {"method": "r²SCAN", "program": "our DFT code", "energy_above_hull_meV_per_atom": 33, "magnetic_order": "none"}, "notes_on_the_results": {"notes": ["Charges from +2 to −2 were calculated, in a supercell of 72 atoms whose images lie 11.5 Å apart. There, at one mean-value k-point, away from Γ, VASP relaxed 16 defect structures with PBEsol, and then, with r²SCAN, the best at each charge that the defect held. A relaxation stops, often at its first step in the second functional, once it is predicted to gain under 4 meV more in the first or 8 meV in the second, and that gain is counted. One that runs out of steps may have up to 50 meV left. The size correction (after Kumagai and Oba) uses a static permittivity of 23 to 26 by axis. Of two sites it is on the one that is lowest at a charge of 0, by 0.25 eV in PBEsol. Its other charges were started only there, and on another site its levels may differ.", "The defect is neutral at every Fermi level, with no level found in the gap. No positive state was found to be stable in the gap. No negative state was found to be stable in the gap.", "Counting from the valence-band top, the study from r²SCAN's energies, in the same gap, has no level in the gap.", "At a charge of 0, it has 3 Ru at 2.34 to 2.40 Å and 1 As at 2.48 Å, where Se had 3 Ru at 2.42 to 2.46 Å and 1 As at 2.51 Å.", "The remaining notes are on the crystal's structure and ground state.", "The crystal lies 33 meV per atom above another structure of this formula, one from our own calculations in space group P2_1/c.", "At its size, the gap in r²SCAN is typically 20 to 40% too narrow, by our tests, and can be under half the real one."], "on_the_method": {"known_error": "This sort of defect wasn't checked systematically, but donors' levels deeper than 0.1 eV were 0.3 eV from measured ones on average, and anion vacancies' 0.5 eV."}}, "run_times": {"this_property": ["Our DFT code, r²SCAN single point (12 atoms, 48 k-points): 19 s on 4 vCPUs (Intel Xeon).", "Our DFT code, HSE06 single point with band energies (12 atoms, 72 k-points, bands at 6 k-points): 4.7 min on 16 vCPUs (Intel Xeon).", "Our DFT code, r²SCAN single point with band energies (12 atoms, 96 k-points, bands at 4 k-points): 29 s on 4 vCPUs (Intel Xeon).", "Our DFT code, r²SCAN DFPT Γ-point phonons, permittivity and Born charges with their ground state (12 atoms, 5×5×5 k-mesh, further k-points of its own for the field's response): 3.1 min on 16 vCPUs (Intel Xeon).", "pydefect, finite-size charge corrections, 12 runs: 2 to 3 s each on 4 vCPUs, summing to 26 s.", "Its runs, timed or not, include those on the perfect crystal, and the semilocal search for the defect's structures."]}}